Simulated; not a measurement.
{"formula": "Na2CaPbF6", "space_group": "R3", "property": "spin–orbit splittings at the band edges", "method": {"name": "r²SCAN with spin–orbit coupling", "program": "dft", "known_error": "In our tests on 11 semiconductors with no atom heavier than tellurium, r²SCAN's split-off energies were typically 5% under the measured ones (in Carrier and Wei, arXiv:cond-mat/0403409), while its gaps are usually too narrow, and its spin splittings have had only one test against measurement (Sakano et al., arXiv:1205.3005)."}, "notes": ["The bands, and so the gap, were made self-consistent with spin–orbit coupling, with no atom moved.", "Coordinates of k are in the reciprocal axes of the conventional cell.", "The remaining notes are on the crystal's structure and ground state.", "Without spin–orbit coupling, the gap in r²SCAN of a halide of Tl or Pb is typically about 10% too narrow.", "With spin–orbit coupling a gap in r²SCAN is usually too narrow, so it needn't be nearer the real one than the gap without."], "values": {"r²SCAN_gap_without_the_coupling_eV": 5.26, "r²SCAN_gap_with_the_coupling_eV": 4.87, "valence_top_at": "near k = (0.08, 0.08, 1.5)", "conduction_bottom_at": "near k = (0.05, −0.01, 1.5)", "valence_spin_splitting_meV": 2, "conduction_spin_splitting_meV": 30, "conduction_spin_splitting_coefficient_α_eV_Å": 0.26}, "structure": {"cell": {"a": 5.915, "c": 15.099}, "sites": [["Na", "3a", 0, 0, 0], ["Na", "3a", 0, 0, 0.4962], ["Ca", "3a", 0, 0, 0.7088], ["Pb", "3a", 0, 0, 0.2182], ["F", "9b", 0.0367, 0.2955, 0.6048], ["F", "9b", 0.0386, 0.6708, 0.7705]], "relaxed_in": "r²SCAN", "starting_structure": "a calculated one from the Alexandria database"}, "ground_state": {"method": "r²SCAN", "program": "dft", "energy_above_hull_meV_per_atom": 51, "magnetic_order": "none"}, "notes_on_the_results": {"notes": ["Without the coupling, neither edge is a threefold level that lies clear of the other bands, so no split-off energy is given.", "Spins at the valence edge: the band's two branches lie 2.4 meV apart. The edge lies 0.177 Å⁻¹ from the zone-boundary point k = (0, 0, 1.5), where time reversal makes them meet, and 4.1 meV higher than the band there. That is more than the splitting, so the edge has been moved by something else, and no linear coefficient describes it.", "Spins at the conduction edge: the band's two branches lie 30 meV apart. The edge lies 0.059 Å⁻¹ from the zone-boundary point k = (0, 0, 1.5), where time reversal makes them meet, and 7.8 meV lower than the band there. Near that point they part by 2αk, with a linear coefficient α of 0.26 eV Å across [0 0 1] and next to nothing along it. The spins mix Rashba's pattern with a radial one. Their component along any one axis makes up at most 50% of their squared length, with each direction of k weighted by its splitting squared. Rashba's pattern makes up 64% of the spins' squared length, with the same weights."]}, "run_times": {"this_property": ["r²SCAN+SOC single point with band energies (10 atoms, 4×4×4 k-mesh, with a search for the band edges over many further k-points): 18 s on 16 vCPUs (Intel Xeon)."]}}